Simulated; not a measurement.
{"formula": "C7H15NO10Zn", "space_group": "P-1", "property": "Bader charges", "method": {"name": "r²SCAN+rVV10, with Bader's analysis of the density", "program": "our DFT code", "known_error": "In our tests on over 100 crystals, our DFT code's and VASP's mean charges of an element differed by 0.01 e in the median, and by about 0.3 e at most, in perchlorates, where our DFT code's match a calculation with all the electrons."}, "notes": ["Sites are numbered by element in the order of the structure's list, and are given only where an element's atoms differ by 0.05 e or more.", "A Bader charge is not an oxidation state: in a salt it's usually smaller, and in an alloy it also counts how the atoms share the space.", "Our own script averages the atoms' charges, and gives any maximum of the density on a bond between two like atoms of a non-metal or metalloid to those atoms.", "The remaining notes are on the crystal's structure and ground state.", "In a crystal of molecules, the gap in r²SCAN+rVV10 was typically 35 to 45% narrower than by G₀W₀ in our tests."], "values": {"mean_charges_e": {"N": -1.34, "H": 0.53, "Zn": 1.42, "C": 0.66, "O": -1.27}, "charges_of_unlike_sites_e": {"H1": 0.63, "H2": 0.11, "H3": 0.64, "H4": 0.1, "H5": 0.65, "H6": 0.65, "H7": 0.63, "H8": 0.12, "H9": 0.63, "H10": 0.64, "H11": 0.65, "H12": 0.63, "H13": 0.65, "H14": 0.64, "H15": 0.63, "C1": 0.56, "C2": 0.54, "C3": 0.02, "C4": -0.01, "C5": 1.76, "C6": -0.01, "C7": 1.75, "O1": -1.24, "O2": -1.27, "O3": -1.26, "O4": -1.29, "O5": -1.27, "O6": -1.26, "O7": -1.27, "O8": -1.27, "O9": -1.25, "O10": -1.29}, "mean_basin_volumes_Å3": {"N": 13.1, "H": 2.5, "Zn": 8.9, "C": 8.2, "O": 16.6}}, "structure": {"cell": {"a": 6.729, "b": 8.153, "c": 11.359, "alpha": 107.75, "beta": 98.26, "gamma": 101.61}, "sites": [["N", "2i", 0.0809, 0.3638, 0.236], ["H", "2i", 0.0152, 0.2666, 0.7622], ["H", "2i", -0.0003, 0.7001, 0.9575], ["H", "2i", -0.001, 0.7193, 0.3717], ["H", "2i", 0.1092, 0.8721, 0.5901], ["H", "2i", 0.2671, 0.555, 0.0325], ["H", "2i", 0.274, 0.7624, 0.1071], ["H", "2i", 0.301, 0.2966, 0.9416], ["H", "2i", 0.3234, 0.0673, 0.8032], ["H", "2i", 0.3358, 0.4151, 0.8553], ["H", "2i", 0.3604, 0.09, 0.2807], ["H", "2i", 0.3536, 0.5074, 0.6889], ["H", "2i", 0.3892, 0.1461, 0.5378], ["H", "2i", 0.4896, 0.3482, 0.1775], ["H", "2i", 0.4918, 0.0517, 0.6222], ["H", "2i", 0.4792, 0.7607, 0.5967], ["Zn", "2i", 0.308, 0.6108, 0.2851], ["C", "2i", 0.0302, 0.7421, 0.8785], ["C", "2i", 0.0534, 0.3158, 0.3366], ["C", "2i", 0.0912, 0.838, 0.6735], ["C", "2i", 0.1753, 0.9013, 0.8979], ["C", "2i", 0.1892, 0.4398, 0.4618], ["C", "2i", 0.2083, 0.9471, 0.7924], ["C", "2i", 0.2844, 0.0247, 0.0294], ["O", "2i", 0.0833, 0.7604, 0.3178], ["O", "2i", 0.169, 0.4021, 0.559], ["O", "2i", 0.2385, 0.3725, 0.9031], ["O", "2i", 0.2922, 0.649, 0.116], ["O", "2i", 0.2674, 0.9687, 0.1201], ["O", "2i", 0.3155, 0.577, 0.4614], ["O", "2i", 0.3822, 0.1797, 0.0406], ["O", "2i", 0.4167, 0.1246, 0.3723], ["O", "2i", 0.4444, 0.1604, 0.6256], ["O", "2i", 0.462, 0.5261, 0.7643]], "relaxed_in": "r²SCAN+rVV10", "starting_structure": "a measured one from the Crystallography Open Database"}, "ground_state": {"method": "r²SCAN+rVV10", "program": "our DFT code", "energy_above_hull_meV_per_atom": 84, "magnetic_order": "none"}, "notes_on_the_results": {"notes": ["The remaining notes are on the crystal's structure and ground state.", "Its volume ends 7% smaller than in the measured structure from which it began. The calculation leaves out thermal and zero-point expansion."]}, "run_times": {"this_property": ["Our DFT code, r²SCAN+rVV10 single point with Bader charges (68 atoms, 72 k-points): 34 s on 16 vCPUs (AMD EPYC)."]}}